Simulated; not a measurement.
{"formula": "Cr2O3", "space_group": "R-3c", "property": "relaxed structure and ground state", "method": {"name": "r²SCAN+D4", "program": "dft", "in_general": "The crystal is relaxed with density functional theory in a plane-wave PAW code, using r²SCAN+D4, with spin. That is r²SCAN, a meta-GGA functional, with the D4 correction for dispersion forces. DFT starts from a learned potential's guess (PET-MAD or PET-OMat) where that lies near the starting structure, and from the starting structure too where the guess goes far. A few collinear magnetic orders are tried wherever a moment survives, and the relaxation keeps the starting symmetry unless such an order lowers it. All this is at 0 K, for perfectly ordered crystals, without zero-point energy, spin–orbit coupling or a Hubbard U. D4 adds an attraction between pairs of atoms, whose strength goes by their elements, their numbers of neighbours and their estimated charges, and a term for triples. For many elements the pairs' strength can change abruptly with the number of neighbours, which put steps of up to 40 meV per atom in the energies of their measured crystals as we scaled the cells. Such steps turned up with Be, Na, Mg, K, Ca, Cr, Mn, Fe, Co, Ni, Rb, Sr, Tc, Ru, Pd, In, Sn, Cs, Ba, Eu, Re, Os, Tl and Pb, though seldom with some of them. Smaller ones, of up to about 7 meV per atom, also turned up with some of the other elements, most often Mo and W."}, "notes": ["The dispersion term of r²SCAN+D4 can change abruptly with an atom's number of neighbours. As we scaled measured crystals' cells, this put steps of up to 41 meV per atom in the energies of some with Cr. We didn't check this crystal or its elements' references for such a step. One could make its cell and energy wrong."], "values": {"volume_Å3_per_atom": 9.54, "density_g_per_cm3": 5.29, "formation_energy_eV_per_atom": -2.508, "band_gap_eV": 2.59, "least_direct_gap_eV": 2.64, "magnetic_order": "antiferromagnetic", "net_spin_moment_μB_per_formula_unit": 0.0, "largest_atomic_spin_moment_μB": 2.34}, "structure": {"cell": {"a": 4.929, "c": 13.605}, "sites": [["Cr", "12c", 0, 0, 0.1531], ["O", "18e", 0.3078, 0, 0.25]], "relaxed_in": "r²SCAN+D4", "starting_structure": "a measured one from the Crystallography Open Database", "before_relaxation": {"space_group": "R-3c", "cell": {"a": 4.957, "c": 13.592}, "sites": [["Cr", "12c", 0, 0, 0.1525], ["O", "18e", 0.3057, 0, 0.25]]}}, "measured": ["Measured at an unlisted temperature: a = 4.957 Å and c = 13.592 Å (Sawada, Materials Research Bulletin, 1994; COD 9015000). The relaxed volume is 1.0% smaller. In the measured cell, the relaxed fractional coordinates put every atom within 0.01 Å of its measured place."], "notes_on_the_results": {"notes": ["Relaxed Cr₂O₃: space group R-3c, 10 atoms in the primitive cell, 9.54 Å³ per atom, 5.29 g/cm³", "Neighbours: Cr has 6 O (3 at 1.96 and 3 at 2.01 Å) [CrO₆ octahedron, angles 82 to 98°]. O has 4 Cr (2 at 1.96 and 2 at 2.01 Å). The shortest Cr–Cr distance is 2.64 Å.", "Formation energy: −2.508 eV per atom, from antiferromagnetic bcc Cr (space group Im-3m) and O₂ molecules.", "Magnetism: antiferromagnetic, with no net moment. Spins are opposed in all of the Cr–Cr pairs at 2.64 Å and in all at 2.87 Å. The spins form alternating (012) layers, 1.4 to 2.2 Å apart. The moments within atomic spheres, whose radii are about 0.4 of each atom's shortest bond and so grow with it, are Cr ±2.34 μB.", "This is the lowest state found from 12 collinear starts. On the structure relaxed from parallel spins, rougher runs with fewer k-points give the states these energies in meV per Cr, by the share of Cr–Cr pairs that are opposed: this order (all at 2.69 Å, all at 2.91 Å and none at 3.65 Å), −60; all at 2.69 Å, 2/3 at 2.91 Å and 1/3 at 3.65 Å, −41; all at 2.69 Å, half at 2.91 Å and half at 3.65 Å, −31; none at 2.69 Å, all at 2.91 Å and all at 3.65 Å, −25; parallel, 0. With each relaxed and with the full k-points, this state lies 76 meV per Cr below parallel spins. The list leaves out further states, from −22 up.", "Band gap (r²SCAN+D4): 2.59 eV, indirect, from a point near k = (0.2, 0.2, 0) to a point near k = (0, 0.37, 0.67). The least direct gap is 2.64 eV, at a point near k = (0, 0.38, 0.77). Here k is in the reciprocal axes of the conventional cell."]}, "run_times": {"this_calculation": ["r²SCAN+D4 single point, 15 runs: from 2 s (10 atoms, 4×4×4 k-mesh, light settings) to 25 s (10 atoms, 432 k-points, spin-polarised) on 4 vCPUs (Intel Xeon), summing to 2.1 min.", "r²SCAN+D4 relaxation, 2 runs (10 atoms, spin-polarised, 6 steps): 32 s (108 k-points) and 40 s (98 k-points) on 4 vCPUs (Intel Xeon).", "r²SCAN+D4 relaxation (20 atoms, 60 k-points, spin-polarised, 6 steps): 32 s on 16 vCPUs (Intel Xeon).", "r²SCAN+D4 single point with band energies (10 atoms, 432 k-points, bands at 92 k-points, spin-polarised): 13 s on 16 vCPUs (Intel Xeon).", "r²SCAN+D4 single point with band energies, 2 runs (10 atoms, 432 k-points, spin-polarised): 31 s (bands at 31 k-points) and 35 s (bands at 12 k-points) on 4 vCPUs (Intel Xeon).", "Together these used 30 vCPU-minutes."]}}